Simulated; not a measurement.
{"formula": "Te", "space_group": "Pm-3m", "property": "plasma frequency and Fermi velocity", "method": {"name": "r²SCAN+rVV10", "program": "The DFT code and BoltzTraP2 26.3.1", "known_error": "In our tests on 28 metals, its plasma frequencies missed the measured ones by 13% in the median and were mostly too high, most of all in the magnets Fe and FeSn, at 1.7 and 2.6 times the measured."}, "notes": ["BoltzTraP2 interpolated the bands from 931 irreducible k-points. The sums over the Fermi surface are at 300 K, without spin–orbit coupling. The plasma frequency is Drude's, unscreened. All electrons are taken to have one mean free path λ, which isn't calculated. Correlations that make electrons heavier are left out."], "values": {"plasma_frequency_eV": 10.8, "rms_fermi_velocity_1e5_m_per_s": 16.1, "resistivity_times_mean_free_path_1e-16_ohm_m2": 6.86}, "structure": {"cell": {"a": 3.171}, "sites": [["Te", "1a", 0, 0, 0]], "relaxed_in": "r²SCAN+rVV10", "starting_structure": "a calculated one from the Materials Project"}, "ground_state": {"method": "r²SCAN+rVV10", "program": "dft", "energy_above_hull_meV_per_atom": 66, "magnetic_order": "none"}, "notes_on_the_results": {"notes": ["On their own k-mesh, these sums have 0.55 states per eV and atom at the Fermi level.", "The remaining notes are on the crystal's structure and ground state.", "The crystal's relaxation began in space group Pmc2_1 with 4 atoms in the primitive cell, and ended within 0.03 Å of the higher symmetry of space group Pm-3m.", "The crystal lies 66 meV per atom above another structure of this formula, a measured one (COD 9008580) in space group P3_221, whose strongest bonds, judged by their lengths, form chains."]}, "run_times": {"this_property": ["r²SCAN+rVV10 single point with band energies, 3 runs (1 atom, 1,296 k-points): from 6 s (bands at 320 k-points) to 8 s (bands at 931 k-points) on 4 vCPUs (AMD EPYC), summing to 21 s.", "BoltzTraP2, band interpolation and Boltzmann transport, 2 runs (1 atom, 3 bands): 7 s (360 irreducible k-points) and 9 s (931 irreducible k-points) on 4 vCPUs (AMD EPYC).", "Together these used 2.5 vCPU-minutes."]}}